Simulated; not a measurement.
{"formula": "Sr2Pb2DyCu3O8", "space_group": "P4/mmm", "property": "effective masses", "method": {"name": "r²SCAN without spin–orbit coupling or phonons, as the bare bands' conductivity masses, averaged over each edge's carriers at 300 K", "program": "Our DFT code and BoltzTraP2 26.3.1", "known_error": "We have no test on magnets, whose masses depend strongly on the functional."}, "notes": ["A carrier's mass is the harmonic mean over directions.", "The distance to the next band is the least at one k-point, among the states within 0.1 eV of the edge.", "Spin–orbit coupling on its heavy atoms can change the masses markedly.", "Real 4f levels, which are left out, can lie within the gap, and then take the place of a band edge.", "The moments are held in their order, which a real crystal may have lost at 300 K. Another order, even of nearly the same energy, can halve or double a heavy mass.", "Values are capped at 50 mₑ. A heavier mass is only rough, and the interpolation's noise can make it far too light.", "The remaining notes are on the crystal's structure and ground state.", "Dy is calculated as trivalent, with its 4f electrons held in the core, so their moment and levels are left out. Its PAW file is pslibrary's, regenerated with an added f projector that was set by agreement with VASP.", "r²SCAN binds monovalent Cu in oxides too weakly against divalent Cu and the metal, by about 0.1 eV for each Cu atom in our test against measurement. So it makes Cu₂O unstable against CuO and Cu, though the real one is stable.", "The ground state leaves out spin–orbit coupling, which may narrow or close its gap.", "r²SCAN can choose the wrong magnetic order, or give one to a crystal that really has none."], "caution": "Some of these results are doubtful; see the notes after them.", "structure": {"cell": {"a": 3.797, "c": 15.791}, "sites": [["Sr", "2g", 0, 0, 0.2201], ["Pb", "2h", 0.5, 0.5, 0.3869], ["Dy", "1a", 0, 0, 0], ["Cu", "1b", 0, 0, 0.5], ["Cu", "2h", 0.5, 0.5, 0.1026], ["O", "2g", 0, 0, 0.3833], ["O", "2h", 0.5, 0.5, 0.2504], ["O", "4i", 0, 0.5, 0.0916]], "relaxed_in": "r²SCAN", "starting_structure": "a calculated one from the Materials Project"}, "values": {"electron_mass_mₑ": 0.94, "electron_masses_by_direction_mₑ": {"in the ab plane": 0.69, "along c": 3.2}, "electron_density_of_states_mass_mₑ": 1.5, "effective_density_of_conduction_states_at_300_K_per_cm3": 4.8e+19, "distance_to_the_next_conduction_band_of_its_spin_eV": 0.0, "hole_mass_mₑ": 0.58, "hole_masses_by_direction_mₑ": {"in the ab plane": 0.38, "along c": "over 50"}, "hole_density_of_states_mass_mₑ": 2.7, "effective_density_of_valence_states_at_300_K_per_cm3": 1.1e+20, "distance_to_the_next_valence_band_of_its_spin_eV": 0.0}, "ground_state": {"method": "r²SCAN", "program": "our DFT code", "energy_above_hull_meV_per_atom": 13, "magnetic_order_without_4f_moments": "antiferromagnetic"}, "notes_on_the_results": {"notes": ["Two bands of one spin meet at the conduction bottom.", "Holes: 0.38 mₑ in the ab plane and over 4000 along c, with a harmonic mean of 0.58. Their density-of-states mass, with all bands and valleys, is 2.67 mₑ. Two bands of one spin meet at the edge.", "HSE06 puts a band edge in another valley, so the masses may differ from these.", "The gap of these bands, 0.49 eV, is well under HSE06's, 2.21, but HSE06 can overstate the gaps of such compounds, so either may be the nearer.", "The magnetic cell is twice as large as the crystal's primitive cell. That folds the bands, so the next band can be the same one, brought from another wavevector.", "The remaining notes are on the crystal's structure and ground state.", "Without a U, the gap in r²SCAN of a compound with moments on an open d shell can be several times too narrow."]}, "run_times": {"this_property": ["Our DFT code, r²SCAN single point with band energies, 9 runs (32 atoms, 100 k-points, spin-polarised): from 31 s (bands at 24 k-points) to 6.2 min (bands at 232 k-points) on 16 vCPUs (Intel Xeon), summing to 22 min.", "BoltzTraP2, band interpolation and Boltzmann transport (32 atoms, 10 bands, 547 irreducible k-points): 9 s on 4 vCPUs (AMD EPYC).", "Together these used 5.9 vCPU-hours."]}}